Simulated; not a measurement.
{"formula": "KCo(HCO2)3", "space_group": "P6_322", "property": "effective masses", "method": {"name": "r²SCAN+U without spin–orbit coupling or phonons, as the bare bands' conductivity masses, averaged over each edge's carriers at 300 K", "program": "The DFT code and BoltzTraP2 26.3.1"}, "notes": ["A carrier's mass is the harmonic mean over directions.", "The distance to the next band is the least at one k-point, among the states within 0.1 eV of the edge.", "The moments are held in their order, which a real crystal may have lost at 300 K. Another order, even of nearly the same energy, can halve or double a heavy mass.", "Values are capped at 50 mₑ. A heavier mass is only rough, and the interpolation's noise can make it far too light.", "These masses can depend strongly on the U, and with the same U two codes differed by a quarter in one of our tests. Real carriers in such a crystal may hop as small polarons, which are left out.", "The remaining notes are on the crystal's structure and ground state.", "In our tests on oxides, the gap in r²SCAN with a U missed measured ones by 0.5 eV on average, and was about as often too wide as too narrow.", "r²SCAN+U can choose the wrong magnetic order, or give one to a crystal that really has none."], "caution": "Some of these results are doubtful; see the notes after them.", "structure": {"cell": {"a": 7.049, "c": 8.442}, "sites": [["K", "2b", 0, 0, 0.25], ["Co", "2c", "1/3", "2/3", 0.25], ["H", "6g", 0.5946, 0, 0], ["C", "6g", 0.4389, 0, 0], ["O", "12i", 0.0993, 0.4049, 0.1105]], "relaxed_in": "r²SCAN+U (U = 2.3 eV on Co)", "starting_structure": "a measured one from the Crystallography Open Database"}, "values": {"electron_mass_mₑ": "over 50", "electron_masses_by_direction_mₑ": {"in the ab plane": "over 50", "along c": "over 50"}, "electron_density_of_states_mass_mₑ": 17, "effective_density_of_conduction_states_at_300_K_per_cm3": 1.7e+21, "conduction_bottom_at": "A", "distance_to_the_next_conduction_band_of_its_spin_eV": 0.84, "hole_mass_mₑ": "over 50", "hole_masses_by_direction_mₑ": {"in the ab plane": "over 50", "along c": "over 50"}, "hole_density_of_states_mass_mₑ": 31, "effective_density_of_valence_states_at_300_K_per_cm3": 4.4e+21, "valence_top_at": "L", "distance_to_the_next_valence_band_of_its_spin_eV": 0.0}, "ground_state": {"method": "r²SCAN+U", "program": "dft", "energy_above_hull_meV_per_atom": 120, "magnetic_order": "antiferromagnetic"}, "notes_on_the_results": {"notes": ["Electrons, whose edge lies at A: 67 mₑ in the ab plane and 210 along c, with a harmonic mean of 86. Their density-of-states mass, with all bands and valleys, is 16.8 mₑ. At the edge's own wavevector, the next band of its spin lies 1.00 eV higher. Among the states within 0.1 eV of the edge, that vertical distance falls to about 0.84 eV.", "Holes, whose edge lies at L: 93 mₑ in the ab plane and 250 along c, with a harmonic mean of 120. Their density-of-states mass, with all bands and valleys, is 31.2 mₑ. At the edge's own wavevector, the next band of its spin lies 0.07 eV lower. Among the states within 0.1 eV of the edge, that vertical distance falls to zero.", "HSE06 puts the valence top at M, so the holes' masses may differ from these.", "The remaining notes are on the crystal's structure and ground state.", "The lowest calculated mixture of competing phases rests on the fitted energy of Co, with which that metal's compounds are usually off by 0.1 eV for each of its atoms, and seldom by over 0.3. Alloys and other metal-rich compounds of Co are left out in r²SCAN+U, and one of them might lower the mixture."], "on_the_method": {"known_error": "We have no test on magnets or on bands as narrow as its electrons' and holes', whose masses depend strongly on the functional and the U, and whose real carriers often hop as small polarons."}}, "run_times": {"this_property": ["r²SCAN+U single point with band energies, 5 runs (28 atoms, 135 k-points, spin-polarised): from 20 s (bands at 1 k-point) to 1.8 min (bands at 320 k-points) on 16 vCPUs (AMD EPYC), summing to 5.2 min.", "BoltzTraP2, band interpolation and Boltzmann transport (28 atoms, 10 bands, 76 irreducible k-points): 5 s on 4 vCPUs (Intel Xeon).", "Together these used 84 vCPU-minutes."]}}